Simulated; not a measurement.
{"formula": "V5MnRu6", "space_group": "Cmmm", "property": "Mössbauer parameters", "of": {"nucleus": "99Ru"}, "method": {"name": "r²SCAN", "program": "dft", "known_error": "In our tests its isomer shifts missed 11 measured ones by 0.06 mm/s on average, of a range of 1.9."}, "notes": ["The parameters are for atoms at rest. Velocities are for the γ ray of 89.4 keV. The coupling is eQVzz, for the excited level's tabulated quadrupole moment Q of +231 mb (Stone, IAEA, INDC(NDS)-0833, 2021). A site's number counts its element's sites in the structure's order.", "The hyperfine field rests on the calculated magnetic order, leaves out its orbital and dipolar parts, which can be as large, and isn't given as a value. In our tests on two oxides, with parallel spins, it was 0.9 and 2.9 times the measured one.", "The isomer shift is against Ru metal, from the density at the nucleus by a straight line that is fitted to the measured shifts of 11 sites. Four of those are complex ions, which we calculated in salts of our own choice. We haven't compared this nucleus's calculated couplings with measured ones.", "The gradients are those of the magnetic state, whose order, uneven filling of the orbitals or slight distortion can give a site a gradient or an asymmetry that the structure's symmetry forbids.", "Where the asymmetry is near 1, the signs and Vzz's axis say little.", "The remaining notes are on the crystal's structure and ground state.", "r²SCAN can give a metal moments that are too large, or that the real one lacks, and can choose the wrong order."], "structure": {"cell": {"a": 4.233, "b": 12.693, "c": 5.995}, "sites": [["V", "2a", 0, 0, 0], ["V", "4i", 0, 0.3324, 0], ["V", "4j", 0, 0.3378, 0.5], ["Mn", "2d", 0, 0, 0.5], ["Ru", "4l", 0, 0.5, 0.2465], ["Ru", "8n", 0, 0.1693, 0.2509]], "relaxed_in": "r²SCAN", "starting_structure": "a calculated one from the Alexandria database"}, "values": {"sites": {"Ru1": {"isomer_shift_mm_per_s": 0.02, "quadrupole_coupling_mm_per_s": 0.11, "Vzz_1e21_V_per_m2": 1.39, "asymmetry": 0.92, "Vzz_axis": "along b", "contact_hyperfine_field_T": null}, "Ru2": {"isomer_shift_mm_per_s": 0.05, "quadrupole_coupling_mm_per_s": -0.03, "Vzz_1e21_V_per_m2": -0.45, "asymmetry": 0.84, "Vzz_axis": "at 26° to its shortest bond (to V)", "contact_hyperfine_field_T": null}}, "mean_isomer_shift_mm_per_s": 0.04}, "ground_state": {"method": "r²SCAN", "program": "dft", "energy_above_hull_meV_per_atom": 14, "magnetic_order": "ferromagnetic"}, "notes_on_the_results": {"notes": ["At Ru1 the calculation gives a contact hyperfine field of −15.3 T, counted as positive along the crystal's net spin moment.", "At Ru2 the calculation gives a contact hyperfine field of −10.0 T, counted as positive along the crystal's net spin moment.", "By Löwdin's projections, Ru1's d orbitals hold 7.41 electrons, and dxy + dx²−y² − (dxz + dyz)/2 − dz² is +0.04, with z along the axis of Vzz; Ru2's d orbitals hold 7.36 electrons, and dxy + dx²−y² − (dxz + dyz)/2 − dz² is −0.02, with z along the axis of Vzz. These counts move charge from anions to cations, so they compare only between sites with like neighbours, and to about 0.03 electron. A positive imbalance makes Vzz more positive, but uneven p orbitals, which aren't counted, often outweigh it."]}, "run_times": {"this_property": ["r²SCAN single point with electric field gradients, 2 runs (12 atoms, spin-polarised): 39 s (540 k-points) and 78 s (1,152 k-points) on 16 vCPUs (AMD EPYC).", "r²SCAN single point (12 atoms, 540 k-points, spin-polarised): 42 s on 16 vCPUs (AMD EPYC).", "Together these used 42 vCPU-minutes."]}}